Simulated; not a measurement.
{"formula": "BaMgSnS4", "space_group": "Fdd2", "property": "spin–orbit splittings at the band edges", "method": {"name": "r²SCAN with spin–orbit coupling", "program": "dft", "known_error": "In our tests on 11 semiconductors with no atom heavier than tellurium, r²SCAN's split-off energies were typically 5% under the measured ones (in Carrier and Wei, arXiv:cond-mat/0403409), while its gaps are usually too narrow, and its spin splittings have had only one test against measurement (Sakano et al., arXiv:1205.3005)."}, "notes": ["The bands, and so the gap, were made self-consistent with spin–orbit coupling, with no atom moved.", "The remaining notes are on the crystal's structure and ground state.", "The gap in r²SCAN+rVV10 is typically 20 to 30% too narrow, by our tests."], "caution": "Some of these results are doubtful; see the notes after them.", "structure": {"cell": {"a": 21.543, "b": 21.854, "c": 12.987}, "sites": [["Ba", "8a", 0, 0, 0], ["Ba", "8a", 0, 0, 0.4971], ["Ba", "16b", 0.0012, 0.2477, 0.9984], ["Mg", "16b", 0.0739, 0.3747, 0.2841], ["Mg", "16b", 0.1113, 0.376, 0.7514], ["Sn", "16b", 0.0698, 0.125, 0.2091], ["Sn", "16b", 0.1132, 0.1247, 0.7482], ["S", "16b", 0.0296, 0.1237, 0.8676], ["S", "16b", 0.0301, 0.3757, 0.6248], ["S", "16b", 0.0457, 0.1264, 0.3876], ["S", "16b", 0.0448, 0.3744, 0.1049], ["S", "16b", 0.1234, 0.0406, 0.1301], ["S", "16b", 0.1232, 0.0417, 0.6271], ["S", "16b", 0.1236, 0.2088, 0.1283], ["S", "16b", 0.1223, 0.209, 0.6297]], "relaxed_in": "r²SCAN+rVV10", "starting_structure": "a guess, made by putting other elements into another crystal's structure, and relaxing or resizing it with learned potentials"}, "values": {"r²SCAN_gap_without_the_coupling_eV": 3.1, "r²SCAN_gap_with_the_coupling_eV": 3.08, "valence_top_at": "Γ", "conduction_bottom_at": "Γ", "valence_spin_splitting_meV": 0, "valence_spin_splitting_coefficient_α_eV_Å": "under 0.05", "conduction_spin_splitting_meV": 0, "conduction_spin_splitting_coefficient_α_eV_Å": "under 0.05"}, "ground_state": {"method": "r²SCAN+rVV10", "program": "dft", "energy_above_hull_meV_per_atom": 15, "magnetic_order": "none"}, "notes_on_the_results": {"notes": ["Without the coupling, the valence edge at Γ has three levels within 77 meV. With it, the second pair of levels there lies 60 meV lower than the first, and the third 144 meV lower. The closest fit to one threefold level has a split-off energy of 101 meV. That doesn't count as a value, since without the coupling another level lies only 105 meV beyond them, and may be among those pairs.", "Without the coupling, the conduction edge isn't a threefold level that lies clear of the other bands, so it gets no split-off energy.", "Spins at the valence edge: the band's two branches lie within 1 meV of each other. Near Γ they have no splitting that is linear in k, or one with a coefficient under 0.05 eV Å. The fit gives about 0.017, which is too small to be resolved here.", "Spins at the conduction edge: the band's two branches lie within 1 meV of each other. Near Γ they have no splitting that is linear in k, or one with a coefficient under 0.05 eV Å. The fit gives about 0.013, which is too small to be resolved here."]}, "run_times": {"this_property": ["r²SCAN single point, 2 runs (56 atoms): 16 s (2×2×2 k-mesh) and 35 s (3×3×3 k-mesh) on 16 vCPUs (Intel Xeon).", "r²SCAN single point with band energies, 2 runs (56 atoms, 2×2×2 k-mesh): 26 s (bands at 4 k-points) and 58 s (bands at 12 k-points) on 16 vCPUs (Intel Xeon).", "r²SCAN+SOC single point with band energies (56 atoms, 2×2×2 k-mesh, with a search for the band edges over many further k-points): 5.2 min on 16 vCPUs (AMD EPYC).", "Together these used 2.0 vCPU-hours."]}}